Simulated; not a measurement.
{"formula": "Ba3VO5", "space_group": "P4/ncc", "property": "Bader charges", "method": {"name": "r²SCAN+U (U = 1 eV on V), with Bader's analysis of the density", "program": "our DFT code", "known_error": "In our tests on over 100 crystals, our DFT code's and VASP's mean charges of an element differed by 0.01 e in the median, and by about 0.3 e at most, in perchlorates, where our DFT code's match a calculation with all the electrons."}, "notes": ["Sites are numbered by element in the order of the structure's list, and are given only where an element's atoms differ by 0.05 e or more.", "A Bader charge is not an oxidation state: in a salt it's usually smaller, and in an alloy it also counts how the atoms share the space.", "Our own script averages the atoms' charges, and gives any maximum of the density on a bond between two like atoms of a non-metal or metalloid to those atoms.", "The remaining notes are on the crystal's structure and ground state.", "r²SCAN+U can choose the wrong magnetic order, or give one to a crystal that really has none.", "A U can give moments to a compound with one d electron that really has none, as it does the metal SrVO₃, and VO₂, whose ions really pair."], "caution": "The crystal's structure or ground state is in some doubt; see the notes after the results.", "structure": {"origin_choice": 2, "cell": {"a": 7.287, "c": 11.93}, "sites": [["Ba", "4c", 0.25, 0.25, -0.0037], ["Ba", "8f", 0.0685, 0.9315, 0.25], ["V", "4b", 0.75, 0.25, 0], ["O", "4c", 0.25, 0.25, 0.2778], ["O", "16g", 0.0992, 0.6327, 0.4056]], "relaxed_in": "r²SCAN+U (U = 1 eV on V)", "starting_structure": "a guess, made by putting other elements into another crystal's structure, and relaxing or resizing it with learned potentials"}, "values": {"mean_charges_e": {"Ba": 1.55, "V": 2.02, "O": -1.33}, "charges_of_unlike_sites_e": {"O1": -1.46, "O2": -1.3}, "mean_basin_volumes_Å3": {"Ba": 23.6, "V": 8.3, "O": 15.9}}, "ground_state": {"method": "r²SCAN+U", "program": "our DFT code", "energy_above_hull_meV_per_atom": 0, "magnetic_order": "antiferromagnetic", "kind_of_order_is_decided_in_this_method": false}, "notes_on_the_results": {"notes": ["The remaining notes are on the crystal's structure and ground state.", "The magnetic order is undecided, since the lowest states are too close to rank with confidence.", "The gap depends on the order: in r²SCAN+U and on the same k-points, another state, with a net moment of 0.5 μB per formula unit, has a gap that is 0.08 eV narrower."]}, "run_times": {"this_property": ["Our DFT code, r²SCAN+U single point with Bader charges (36 atoms, 64 k-points, spin-polarised): 66 s on 16 vCPUs (AMD EPYC)."]}}